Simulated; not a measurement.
{"formula": "Hg2P2O7·2H2O", "space_group": "P-1", "property": "point defect", "of": {"defect": "Li on Hg's site", "site": ["Hg", "2i", 0.1938, 0.2275, 0.0246]}, "method": {"name": "HSE06 supercell at one k-point, with the atoms held where r²SCAN left them after a search in PBEsol, and corrected for its size", "program": "VASP 6.6.1, with our DFT code for the band gap and the permittivities, and pydefect 0.10.1 for the correction", "known_error": "Only two deep acceptors' levels were checked, which were 0.06 and 0.13 eV deeper than measured; it binds localised holes less deeply than our study in r²SCAN, by up to 2 eV in the widest gaps."}, "notes": ["Only the nearest neighbours are listed, so longer bonds may be left out.", "The remaining notes are on the crystal's structure and ground state.", "The gap in r²SCAN is typically 20 to 30% too narrow, by our tests."], "caution": "Some of these results are doubtful; see the notes after them.", "structure": {"cell": {"a": 6.949, "b": 7.444, "c": 7.968, "alpha": 84.65, "beta": 75.13, "gamma": 72.69}, "sites": [["Hg", "2i", 0.1938, 0.2275, 0.0246], ["Hg", "2i", 0.2571, 0.6398, 0.255], ["H", "2i", 0.1737, 0.279, 0.5143], ["H", "2i", 0.189, 0.1088, 0.6444], ["H", "2i", 0.2051, 0.0384, 0.3721], ["H", "2i", 0.4246, 0.9646, 0.2493], ["P", "2i", 0.2244, 0.5351, 0.6875], ["P", "2i", 0.3306, 0.7965, 0.86], ["O", "2i", 0.0072, 0.4321, 0.2269], ["O", "2i", 0.1171, 0.1725, 0.555], ["O", "2i", 0.1622, 0.7646, 0.018], ["O", "2i", 0.2718, 0.4866, 0.4975], ["O", "2i", 0.2746, 0.7331, 0.694], ["O", "2i", 0.2783, 0.9738, 0.2605], ["O", "2i", 0.3109, 0.0068, 0.8211], ["O", "2i", 0.3613, 0.3874, 0.7841], ["O", "2i", 0.4526, 0.315, 0.1316]], "relaxed_in": "r²SCAN", "starting_structure": "a measured one from the Crystallography Open Database"}, "values": {"host_band_gap_eV": 3.77, "stable_charges": [0, -1], "further_charges_may_be_stable": true, "transition_levels": [{"charges": "0/-1", "above_valence_band_eV": 0.66, "below_conduction_band_eV": 3.11}]}, "ground_state": {"method": "r²SCAN", "program": "our DFT code", "energy_above_hull_meV_per_atom": 5, "magnetic_order": "none"}, "notes_on_the_results": {"notes": ["Charges from +1 to −1 were calculated, in a supercell of 102 atoms whose images lie 10.4 Å apart. There, at one mean-value k-point, away from Γ, VASP relaxed ten defect structures with PBEsol, and then, with r²SCAN, the best at each charge that the defect held. A relaxation stops, often at its first step in the second functional, once it is predicted to gain under 4 meV more in the first or 8 meV in the second, and that gain is counted. One that runs out of steps may have up to 50 meV left. The size correction (after Kumagai and Oba) uses a static permittivity of 7.5 to 12.1 by axis. Of two sites it is on the one that is lowest at a charge of −1, by 0.24 eV in PBEsol. Its other charges were started only there, and on another site its levels may differ.", "VASP then ran HSE06 on two of the defect's structures and on the perfect cell, with the atoms held. Those are the states that were stable in r²SCAN or might become so, and the hybrid hasn't tested any other charge. The valence-band top is the perfect cell's highest level, moved by r²SCAN's step from its k-point to the true top, and the gap of 3.8 eV is HSE06's by our DFT code. These values leave out spin–orbit coupling, which narrows the ground state's gap by 0.03 eV.", "As the Fermi level rises through the gap, the defect's charge goes from 0 to −1. (0/−1) lies 0.66 eV above the valence-band top and 3.11 eV below the conduction-band bottom. No positive state was found to be stable in the gap (but no starting structure put a second hole into the first one's distortion).", "Counting from the valence-band top, the study from r²SCAN's energies, in the same gap, has (0/−1) at 1.37 eV. That study's energy at a charge of 0 isn't plain r²SCAN's, whose self-interaction tends to spread a carrier. The trapped hole's energy is taken from its orbital, as calculated in the same structure without that carrier.", "At a charge of −1, it has 3 O at 1.99 Å, where Hg had 6 O at 2.19 to 2.59 Å (of which 3 O are now 2.56 to 2.99 Å away), and lies 0.5 Å off the site. At a charge of 0, with one unpaired electron and 85% of the atoms' spin on two O, it has 4 O at 1.97 to 2.23 Å, where Hg had 6 O at 2.19 to 2.59 Å (of which 2 O are now 2.80 to 3.01 Å away), and lies 0.5 Å off the site.", "With self-interaction taken out, the study in r²SCAN traps a hole 1.37 eV from the valence-band top, at a charge of 0. Methods can differ by half an eV or more on such a carrier, even on one structure.", "HSE06 often makes so wide a gap too narrow, by a few tenths of an eV or, in the widest, by over 2 eV, so levels may lie further from one edge or both than is given, and one just inside the true gap may be missed."]}, "run_times": {"this_property": ["Our DFT code, r²SCAN single point, 2 runs (34 atoms): 8 s (36 k-points) and 19 s (120 k-points) on 16 vCPUs.", "Our DFT code, HSE06 single point with band energies (34 atoms, 36 k-points, bands at 1 k-point): 2.5 min on 32 vCPUs (AMD EPYC).", "Our DFT code, r²SCAN single point with band energies (34 atoms, 60 k-points, bands at 4 k-points): 10 s on 16 vCPUs (AMD EPYC).", "Our DFT code, r²SCAN DFPT Γ-point phonons, permittivity and Born charges with their ground state (34 atoms, 48 k-points, further k-points of its own for the field's response): 2.9 min on 16 vCPUs (AMD EPYC).", "pydefect, finite-size charge corrections, 19 runs: 2 to 5 s each on 4 vCPUs, summing to 60 s.", "Its runs, timed or not, include those on the perfect crystal, and the semilocal search for the defect's structures."]}}